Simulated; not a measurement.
{"formula": "CuGeO3", "space_group": "Pmma", "property": "the electronic and static permittivities, Born charges and optical vibrations at Γ", "method": {"name": "the dielectric response, starting from the crystal as relaxed in r²SCANh", "program": "our DFT code", "run_in": "r²SCAN+rVV10, with HSE06's ε∞", "as_run": ["A magnet's response isn't set up here in r²SCANh, so the crystal was relaxed again in r²SCAN+rVV10. Its cell is then 3.2% smaller, and its gap on the k-mesh is 1.66 eV."], "in_general": "Perturbation theory gives the electronic permittivity and, except in most magnets, the Born charges. Where it can't take the ground state's functional, another stands in. Harmonic vibrations give the ions' part. Against measurements, r²SCAN's electronic permittivity was typically 5% off (HSE06's 2%), at worst 31% high or 66% low, and the top frequency 3%. Across 120 crystals, r²SCAN's static permittivity was typically 4% off below 20, and 21% above. Our DFT code gives the electrons' response and force constants. A repeat uses VASP. Our own scripts take slopes where runs give only forces or Berry phases, impose symmetry and sum rules, find the modes, and apply Gonze and Lee's formulas."}, "values": {"electronic_permittivity": "3.5 (in HSE06, on the structure from r²SCAN+rVV10)", "static_permittivity": 6.8, "refractive_index": "1.87 (in HSE06, on the structure from r²SCAN+rVV10)", "birefringence": "0.149 (in HSE06, on the structure from r²SCAN+rVV10)", "lowest_optical_vibration_at_Γ_in_cm⁻¹": "58 (in r²SCAN+rVV10)", "highest_vibration_at_Γ_without_the_longitudinal_shift_in_cm⁻¹": "853 (in r²SCAN+rVV10)", "highest_vibration_at_Γ_with_the_longitudinal_shift_in_cm⁻¹": 857}, "structure": {"cell": {"a": 8.517, "b": 2.939, "c": 4.822}, "sites": [["Cu", "2a", 0, 0, 0], ["Ge", "2f", 0.25, 0.5, 0.4209], ["O", "2e", 0.25, 0, 0.6259], ["O", "4j", 0.0832, 0.5, 0.2134]], "relaxed_in": "r²SCANh", "starting_structure": "a measured one from the Crystallography Open Database"}, "notes_on_the_results": {"notes": ["A magnet's response isn't set up here in r²SCANh, so the crystal was relaxed again in r²SCAN+rVV10. Its cell is then 3.2% smaller, and its gap on the k-mesh is 1.66 eV.", "Our DFT code calculated the vibrations at Γ and the Born charges in r²SCAN+rVV10, from the forces and the Berry phases with atoms moved, for the relaxed crystal, in its magnetic order. Perturbation theory here doesn't take that functional with spin, so the electronic permittivity is HSE06's, on the same structure. The field's k-mesh was a little too coarse. So the response is corrected by half of the change that PBEsol+U shows from that mesh to a converged one, since HSE06's electronic permittivity changed by about that share in our tests. Uncorrected, its mean is 3.49. In our tests HSE06's electronic permittivity was 5% below the measured one in MnO, and 7 to 25% below PBEsol+U's in four oxides.", "Electronic permittivity ε∞, with the ions held: 3.31 along a, 3.87 along b and 3.32 along c, with a mean of 3.50. Well below the gap and above the vibrations, the mean gives a refractive index of 1.870, and the birefringence is 0.149. Light that passes straight through the layers has indices of 1.818 and 1.967, which differ by 0.149.", "Born charges in e, as means over directions: Cu +1.87 (principal values +1.27, +1.92 and +2.42), Ge +3.41 (principal values +2.93, +3.58 and +3.73), O1 −1.90 (principal values −2.60, −1.68 and −1.43), O2 −1.69 (principal values −2.28, −1.70 and −1.10).", "Static permittivity, with the ions free and the cell held: 7.74 along a, 6.70 along b and 6.08 along c, with a mean of 6.84. For a field straight across the layers it is 6.08. Of the 3.34 that the ions add to the mean, 0.65 comes from the vibration at 200 cm⁻¹ (kinetic energy 53% O and 43% Cu), 0.62 from that at 532 cm⁻¹ (73% O and 25% Cu) and 0.48 from that at 318 cm⁻¹ (58% O and 41% Cu). The polar vibrations' mean frequency, weighted by what each adds and taken over inverse squares, is 305 cm⁻¹. That leaves out those under 161 cm⁻¹, which together add only 0.10.", "Optical vibrations at Γ, without the longitudinal shift, run from 58 to 853 cm⁻¹, and number 27. The lowest one's kinetic energy is 62% Cu and 29% O, and the highest one's 86% O and 14% Ge. With the field that a long polar wave brings, the highest frequency in any direction is 857 cm⁻¹.", "For comparison, the crystal was relaxed again and calculated wholly in PBEsol, with a U of 7 eV on Cu, without dispersion forces. Its volume there is 3.2% larger. That gives a mean electronic permittivity of 4.12 and a static one of 7.68, with the lowest vibration at 33 cm⁻¹."], "on_the_method": {"caveats": ["Our DFT code calculated the vibrations at Γ and the Born charges in r²SCAN+rVV10, from the forces and the Berry phases with atoms moved, for the relaxed crystal, in its magnetic order. Perturbation theory here doesn't take that functional with spin, so the electronic permittivity is HSE06's, on the same structure. The field's k-mesh was a little too coarse. So the response is corrected by half of the change that PBEsol+U shows from that mesh to a converged one, since HSE06's electronic permittivity changed by about that share in our tests. Uncorrected, its mean is 3.49. In our tests HSE06's electronic permittivity was 5% below the measured one in MnO, and 7 to 25% below PBEsol+U's in four oxides."]}}, "run_times": {"this_calculation": ["Our DFT code, r²SCAN+rVV10 single point (20 atoms, 36 k-points, spin-polarised): 26 s on 4 vCPUs (AMD EPYC).", "Our DFT code, r²SCAN+rVV10 relaxation, 2 runs (20 atoms, spin-polarised): 22 s (180 k-points, 2 steps) and 39 s (36 k-points, 11 steps) on 16 vCPUs (AMD EPYC).", "Our DFT code, r²SCAN+rVV10 single point with band energies, 3 runs (20 atoms, 180 k-points, spin-polarised): from 12 s (bands at 20 k-points) to 49 s (bands at 71 k-points) on 16 vCPUs, summing to 80 s.", "Our DFT code, r²SCAN+rVV10 finite-difference Γ-point phonons with their ground state (20 atoms, 72 k-points, spin-polarised): 15 min on 16 vCPUs (AMD EPYC).", "Our DFT code, r²SCAN+rVV10 single point with Berry-phase polarisation, 13 runs (20 atoms, 120 k-points, spin-polarised): 39 s to 3.3 min each on 16 vCPUs, summing to 21 min.", "Our DFT code, HSE06 single point (20 atoms, 24 k-points, spin-polarised): 69 s on 16 vCPUs (AMD EPYC).", "Our DFT code, HSE06 DFPT permittivity and Born charges with their ground state (20 atoms, 24 k-points, spin-polarised): 23 min on 32 vCPUs (Intel Xeon).", "Our DFT code, PBEsol+U single point, 6 runs (20 atoms, spin-polarised): from 4 s (24 k-points, light settings) to 31 s (180 k-points) on 4 vCPUs (AMD EPYC), summing to 82 s.", "Our DFT code, PBEsol+U search for the lowest filling of the orbitals, 3 runs (20 atoms, 12 k-points, spin-polarised, light settings): 4 to 6 s each on 4 vCPUs (AMD EPYC), summing to 15 s.", "Our DFT code, PBEsol+U single point with band energies, 6 runs (20 atoms, 180 k-points, spin-polarised): from 10 s (bands at 6 k-points) to 35 s (bands at 37 k-points) on 16 vCPUs, summing to 2.5 min.", "Our DFT code, PBEsol+U DFPT permittivity and Born charges with their ground state, 2 runs (20 atoms, spin-polarised): 2.0 min (24 k-points) and 3.9 min (72 k-points, 288-point k-mesh for the field's response in a reduced basis) on 16 vCPUs.", "Our DFT code, PBEsol+U relaxation, 2 runs (20 atoms, spin-polarised): 19 s (180 k-points, 2 steps) and 49 s (54 k-points, 11 steps) on 16 vCPUs (AMD EPYC).", "Our DFT code, PBEsol+U DFPT Γ-point phonons, permittivity and Born charges with their ground state (20 atoms, 72 k-points, 288-point k-mesh for the field's response in a reduced basis, spin-polarised): 23 min on 16 vCPUs (Intel Xeon).", "Together these used 32 vCPU-hours."]}}